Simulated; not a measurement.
{"property": "core-level binding energies and their shifts (XPS)", "molecule": "Si(NMe2)4", "molecule_name": "tetrakis(dimethylamino)silane", "structure_from": "One conformer of a single free molecule, which r²SCAN+rVV10 in our DFT code relaxed from the learned potential OrbMol's. Some such vapours are largely dimers, and some of these compounds may never have been made.", "series": ["Core levels of the dimethylaminosilanes, as free molecules, changing the number of amino groups", "Core levels of the compounds SiX4, as free molecules, changing the ligands", "Core levels of the compounds M(NMe2)4, as free molecules, changing the central atom M"], "definition": "A binding energy is the energy that takes one electron out of that atom's core shell, with the other electrons relaxed and the nuclei held, as in the main line of an X-ray photoelectron spectrum (XPS). It counts from the vacuum level. A shift is this line less the other, so that a positive one is a higher binding energy. Its initial-state part is the change in the depth of the shell's Kohn–Sham level without a hole, and its final-state part is the rest, which is negative where the hole is better screened. Satellites, multiplets and vibrations are left out.", "method": "Plane-wave PAW DFT in VASP 6.6.1, in r²SCAN, HSE06, RPBE and PBEsol, all on that one structure, with a cutoff of 450 eV, real-space projectors, Gaussian smearing of 0.05 eV and a cube 17 Å wide, with the Coulomb kernel cut off. The PAW files are Si_GW, C, N_GW and H. Each energy is the difference of two self-consistent total energies, with and without the hole (ΔSCF). The hole is spherical and has no spin, and the rest of the core is frozen. The runs have no spin. The electron leaves the molecule. With a hole the bands' fillings are held, with few or no empty bands, so VASP's warnings of too few bands and of their order are expected. The energy is minimised until a step gains under 3 meV, or for at most 40 steps (twice, if those still gain over 30), in PBEsol from the ground state's orbitals, and then in each other functional from the last one's. That aims at the state which grows out of the ground state, though where the hole pulls an empty level down, electrons can drift into it. Charges are Bader's, from critic2, and count the hole's own. They're only a rough guide to a shift, since a hole makes its atom's basin swell, and the border between two atoms of one element moves easily.", "scale": "The calculation gives only differences, so each functional is made to match one measured line of each element, which no shift depends on: Si 2p3/2 at 107.1 eV in SiH4 gas (our estimate from the 107.3 eV that Ozaki et al., 2016 give for Si 2p, which we take for the doublet's centre); C 1s at 290.84 eV in CH4 gas (as given by Wang and Chong, 2025); N 1s at 405.52 eV in NH3 gas (as given by Jana and Herbert, 2023).", "known_errors": "Our lab check was on free molecules. r²SCAN missed 90 measured shifts between two gases or two atoms of one by 0.14 eV on average, or 7% of their mean size (HSE06 by 0.16 eV, RPBE by 0.21 eV and PBEsol by 0.17 eV), and by 0.8 at most, and had the right sign in 86 of the 86 of 0.2 eV or more. That met our own marks. On the molecules by which we chose the PAW files, r²SCAN's shifts differed on average from those of all-electron PySCF, whose whole core relaxes, by 0.18 eV for Si (7%; 6 molecules; 0.11 eV in the final-state part alone), 0.05 eV for C (1%; 10 molecules; 0.03 eV in the final-state part alone) and 0.04 eV for N (1%; 8 molecules; 0.02 eV in the final-state part alone). A line also depends on its structure: bonds 0.02 Å shorter moved one molecule's Hf 4f by 0.22 eV.", "lines": [{"line": "Si 2p3/2", "atom": "Si1", "which_is": "Si bonded to 4 N", "atoms_like_it_with_itself": 1, "bond_lengths_ang": {"N": [1.72, 1.72, 1.72, 1.72]}, "binding_energy_eV": {"r²SCAN": 106.11, "HSE06": 106.15, "RPBE": 106.0, "PBEsol": 106.01}, "shifts": [{"from": "free SiH4's Si bonded to 4 H", "eV": {"r²SCAN": -0.99, "HSE06": -0.95, "RPBE": -1.1, "PBEsol": -1.09}, "initial-state_part_in_r²SCAN_eV": -0.27, "final-state_part_in_r²SCAN_eV": -0.72}], "in_r²SCAN": {"bader_charge_without_and_with_the_hole_e": [3.09, 3.08]}}, {"line": "C 1s", "atom": "C2", "which_is": "C bonded to 3 H and N", "atoms_like_it_with_itself": 8, "bond_lengths_ang": {"H": [1.09, 1.1, 1.1], "N": [1.45]}, "binding_energy_eV": {"r²SCAN": 290.99, "HSE06": 291.0, "RPBE": 290.91, "PBEsol": 290.97}, "shifts": [{"from": "free CH4's C bonded to 4 H", "eV": {"r²SCAN": 0.15, "HSE06": 0.16, "RPBE": 0.07, "PBEsol": 0.13}, "initial-state_part_in_r²SCAN_eV": 0.93, "final-state_part_in_r²SCAN_eV": -0.78}], "in_r²SCAN": {"bader_charge_without_and_with_the_hole_e": [0.37, -0.74]}}, {"line": "N 1s", "atom": "N3", "which_is": "N bonded to 2 C and Si", "atoms_like_it_with_itself": 4, "bond_lengths_ang": {"C": [1.45, 1.45], "Si": [1.72]}, "binding_energy_eV": {"r²SCAN": 403.56, "HSE06": 403.59, "RPBE": 403.51, "PBEsol": 403.72}, "shifts": [{"from": "free NH3's N bonded to 3 H", "eV": {"r²SCAN": -1.96, "HSE06": -1.93, "RPBE": -2.01, "PBEsol": -1.8}, "initial-state_part_in_r²SCAN_eV": -0.19, "final-state_part_in_r²SCAN_eV": -1.77}], "in_r²SCAN": {"bader_charge_without_and_with_the_hole_e": [-1.56, -1.34]}}], "agreement_of_the_functionals": {"shifts_whose_sign_they_agree_on": 2, "shifts_whose_sign_they_disagree_on": 0, "other_shifts_within_0.1_eV_of_zero_in_one_or_more": 1, "their_mean_span": "0.15 eV, or 15% of the shifts' mean size"}, "structure": {"about": "In Å. The atoms with lines are numbered.", "atoms": ["Si1 0.00 0.00 0.00", "C2 -2.05 -0.94 1.62", "N3 -1.07 0.09 1.34", "C -1.30 1.29 2.12", "H -2.31 1.70 1.96", "H -0.57 2.06 1.85", "H -1.20 1.09 3.19", "H -2.07 -1.19 2.69", "H -1.80 -1.85 1.07", "H -3.06 -0.64 1.33", "C -1.68 1.70 -1.40", "N -0.71 0.63 -1.43", "C -0.21 0.38 -2.77", "H -1.24 2.67 -1.70", "H -2.51 1.50 -2.08", "H -2.09 1.82 -0.40", "H 0.24 1.28 -3.22", "H 0.55 -0.40 -2.74", "H -1.01 0.05 -3.44", "C 1.96 0.83 1.81", "N 1.38 0.90 0.49", "C 2.24 1.57 -0.46", "H 2.12 1.84 2.23", "H 2.94 0.34 1.80", "H 1.31 0.28 2.49", "H 1.74 1.67 -1.42", "H 3.18 1.03 -0.62", "H 2.49 2.58 -0.11", "C -0.46 -2.50 -1.16", "N 0.40 -1.62 -0.40", "C 1.49 -2.33 0.24", "H -0.87 -3.31 -0.54", "H 0.10 -2.98 -1.99", "H -1.29 -1.95 -1.59", "H 2.15 -1.63 0.75", "H 1.13 -3.05 0.99", "H 2.08 -2.88 -0.49"]}, "run_times": ["the ground state of a molecule in VASP, in PBEsol and then RPBE and then r²SCAN and then HSE06 (37 atoms): 718 s on 16 vCPUs (AMD EPYC).", "a core hole of a molecule in VASP, in PBEsol and then RPBE and then r²SCAN and then HSE06, 3 runs (37 atoms): 247 to 275 s each on 16 vCPUs (AMD EPYC)."]}